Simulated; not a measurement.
{"formula": "Ag7V16O40", "space_group": "Cm", "property": "magnetic ground state among collinear orders", "method": {"name": "r²SCAN+U (U = 1 eV on V)", "program": "dft", "known_error": "On oxides and halides with a U in our tests, it told rightly whether a magnet has a net moment or is an antiferromagnet in 158 of 184, missed measured ordered moments by 0.3 μB on average, and gave an order to 10 of 11 that really have none. Its competing phases and elements may have used any of our builds. Put on one zero, their energies agreed within 0.13 meV per atom in nine of ten, but about one magnetic run in fifty ended in another state."}, "notes": ["The moments are spins alone, and a site's is that within a sphere whose radius is about 0.4 of its atom's shortest bond.", "A label such as V2 counts that element's sites, in the structure's order.", "The polarisation is averaged over about 0.1 eV.", "A U can give moments to a compound with one d electron that really has none, as it does the metal SrVO₃, and VO₂, whose ions really pair."], "caution": "Some of these results are doubtful; see the notes after them.", "structure": {"cell": {"a": 36.826, "b": 3.656, "c": 11.713, "beta": 103.62}, "sites": [["Ag", "2a", 0, 0, 0], ["Ag", "2a", 0.0028, 0, 0.6467], ["Ag", "2a", 0.0057, 0, 0.3162], ["Ag", "2a", 0.2498, 0, 0.7829], ["Ag", "2a", 0.2563, 0, 0.032], ["Ag", "2a", 0.7507, 0, 0.2841], ["Ag", "2a", 0.7556, 0, 0.5327], ["V", "2a", 0.0884, 0, 0.9128], ["V", "2a", 0.09, 0, 0.2111], ["V", "2a", 0.1704, 0, 0.1403], ["V", "2a", 0.1702, 0, 0.4367], ["V", "2a", 0.3365, 0, 0.3788], ["V", "2a", 0.3358, 0, 0.6746], ["V", "2a", 0.4158, 0, 0.9003], ["V", "2a", 0.4171, 0, 0.6063], ["V", "2a", 0.5891, 0, 0.7089], ["V", "2a", 0.5903, 0, 0.4135], ["V", "2a", 0.6695, 0, 0.6411], ["V", "2a", 0.6706, 0, 0.9367], ["V", "2a", 0.8353, 0, 0.879], ["V", "2a", 0.8368, 0, 0.1754], ["V", "2a", 0.9164, 0, 0.1053], ["V", "2a", 0.918, 0, 0.4055], ["O", "2a", 0.0434, 0, 0.8929], ["O", "2a", 0.0444, 0, 0.1726], ["O", "2a", 0.0953, 0, 0.7524], ["O", "2a", 0.1025, 0, 0.3895], ["O", "2a", 0.1033, 0, 0.076], ["O", "2a", 0.1555, 0, 0.2698], ["O", "2a", 0.1587, 0, 0.9614], ["O", "2a", 0.164, 0, 0.6001], ["O", "2a", 0.216, 0, 0.4541], ["O", "2a", 0.2167, 0, 0.1861], ["O", "2a", 0.2895, 0, 0.6288], ["O", "2a", 0.2906, 0, 0.3596], ["O", "2a", 0.343, 0, 0.2155], ["O", "2a", 0.3474, 0, 0.8545], ["O", "2a", 0.3505, 0, 0.5445], ["O", "2a", 0.4007, 0, 0.7367], ["O", "2a", 0.4046, 0, 0.4289], ["O", "2a", 0.409, 0, 0.0604], ["O", "2a", 0.4609, 0, 0.9187], ["O", "2a", 0.4626, 0, 0.651], ["O", "2a", 0.5434, 0, 0.6651], ["O", "2a", 0.5449, 0, 0.3933], ["O", "2a", 0.5974, 0, 0.2497], ["O", "2a", 0.6005, 0, 0.8941], ["O", "2a", 0.6044, 0, 0.5791], ["O", "2a", 0.6545, 0, 0.7719], ["O", "2a", 0.6583, 0, 0.4619], ["O", "2a", 0.6644, 0, 0.0996], ["O", "2a", 0.7158, 0, 0.6875], ["O", "2a", 0.7163, 0, 0.9536], ["O", "2a", 0.7897, 0, 0.8638], ["O", "2a", 0.7906, 0, 0.129], ["O", "2a", 0.8411, 0, 0.7159], ["O", "2a", 0.8483, 0, 0.3535], ["O", "2a", 0.852, 0, 0.0453], ["O", "2a", 0.9044, 0, 0.2396], ["O", "2a", 0.9049, 0, 0.9186], ["O", "2a", 0.9108, 0, 0.5691], ["O", "2a", 0.9621, 0, 0.1408], ["O", "2a", 0.9634, 0, 0.4287]], "relaxed_in": "r²SCAN+U (U = 1 eV on V)", "starting_structure": "a calculated one from the Materials Project"}, "values": {"magnetic_order": "ferromagnetic", "kind_of_order_is_decided_in_this_method": false, "net_moment_μB_per_formula_unit": 7.0, "magnetisation_T": 0.11, "site_moments_μB": {"V2": 0.15, "V8": 0.14, "V12": 0.6, "V11": 0.24, "V7": 0.34, "V5": 0.61, "V9": 0.24, "V6": 0.23, "V10": 0.58, "V15": 0.23, "V3": 0.21, "V16": 0.59, "V1": 0.34, "V13": 0.62, "V4": 0.62, "V14": 0.22, "O29": -0.03, "O30": -0.08, "O16": -0.06, "O26": -0.09, "O19": -0.05, "O12": -0.08, "O15": -0.09, "O25": -0.09, "O21": -0.04, "O22": -0.08, "O39": -0.04, "O40": -0.08, "O1": -0.05, "O36": -0.09, "O35": -0.08, "O6": -0.08, "O31": -0.08, "O9": -0.08, "O5": -0.06}, "spin_polarisation_at_fermi_level_percent": 100, "whole_band_gap_of_the_insulating_spin_eV": 2.03, "list_of_orders": [{"order": "spins opposed in none of the V14–V5 pairs at 3.01 Å, none of the V1–V9 pairs at 3.01 Å, none of the V15–V7 pairs at 3.01 Å, none of the V14–V15 pairs at 3.23 Å and all of the V4–V6 pairs at 6.08 Å", "energy_meV_per_magnetic_atom": -0.2}, {"order": "parallel spins", "energy_meV_per_magnetic_atom": 0}, {"order": "spins opposed in none of the V14–V5 pairs at 3.01 Å, all of the V1–V9 pairs at 3.01 Å, none of the V15–V7 pairs at 3.01 Å, none of the V14–V15 pairs at 3.23 Å and none of the V4–V6 pairs at 6.08 Å", "energy_meV_per_magnetic_atom": 1.0}]}, "ground_state": {"method": "r²SCAN+U", "program": "dft", "energy_above_hull_meV_per_atom": 1}, "notes_on_the_results": {"notes": ["By their coarse meshes of k-points, the list's energies can be several meV off.", "The crystal's relaxation began in space group P1 with 63 atoms in the primitive cell, and ended within 0.03 Å of the higher symmetry of space group Cm.", "The magnetic order is undecided, since the lowest states are too close to rank with confidence. One of them has opposed spins and no net moment, and the values are for another. The pairs that O bridges at over 140° are V–O–V at 3.45 to 3.66 Å (143 to 151°).", "No state is clearly lower than this one, of those found from 21 collinear starts. The list's distances and energies, per magnetic atom, are from rougher runs with fewer k-points, on the structure relaxed from parallel spins. With the two compared states relaxed and with the full k-points, the best other state lies 0.2 meV per magnetic atom lower. That is so slight that parallel spins are shown by convention. The list leaves out further states, from +1.6 up. The atoms that count as magnetic here are half of the V.", "The electrons with a U may settle in several states, and this is the lowest that a search found in this cell.", "The ground state's Fermi level lies about 0.7 eV above a gap of about 0.5 eV, with 7 electrons between them for every 63 atoms, and about 0.3 eV below a gap of about 0.4 eV, with 1 hole between them for every 63 atoms. It is a half-metal, with its gap in the minority spin.", "The crystal comes out as a metal with its U, which suits insulators: a U favours moments, and an order of charges or orbitals that would open a gap can be missed."]}}